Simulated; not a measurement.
{"formula": "Zr3Ru2RhGa3", "space_group": "P-62m", "property": "orbital make-up of the electronic states", "method": {"name": "r²SCAN, with Löwdin's projections of the states", "program": "our DFT code", "known_error": "In our tests on 61 crystals, our DFT code and VASP agreed within 0.05 eV on a centre and 1 point on a share nine times in ten, but another choice of orbitals often changes a share by 10 to 60% of itself, and typically moves a centre by 0.1 eV, or by 0.3 for an early metal's d and 0.7 for a metal's p."}, "notes": ["Our DFT code projects the states on free atoms' orbitals, made orthogonal by Löwdin's method, and our own script averages over energy, so counts and shares are approximate.", "A shell's centre is the mean energy of the middle 80% of its filled states, over all its element's atoms, and its marks are the means around their 10% and 90% points. Its count includes its share of the bonds, so a formally empty shell has one too.", "Energies are from the Fermi level, and states are counted down to −12 eV, or −17 for Zr 4d, Ga 4s and Ga 4p. A shell may have gaps between its marks, so its centre is a mean and needn't be a level. Weight in a distant band can pull a mark far out, and the centre too.", "Densities of states are of both spins, and are converged to about 5%, except beside narrow peaks and in dips. Those at the Fermi level are averaged over about 0.1 eV, so beside a steep edge they take in its tail.", "The rest of the states lies in shells that aren't named, such as most elements' outer s, or in no orbital, as between the atoms. Most metals' empty p shells aren't projected on, so their neighbours' counts and shares take in part of that weight."], "values": {"filled_shells": {"Zr 4d": {"electrons_per_atom": 2.9, "centre_eV": -2.31, "lower_mark_eV": -5.2, "upper_mark_eV": -0.3}, "Ru 4d": {"electrons_per_atom": 7.4, "centre_eV": -2.34, "lower_mark_eV": -3.8, "upper_mark_eV": -1.0}, "Rh 4d": {"electrons_per_atom": 8.3, "centre_eV": -2.73, "lower_mark_eV": -4.6, "upper_mark_eV": -1.2}, "Ga 4s": {"electrons_per_atom": 1.1, "centre_eV": -6.88, "lower_mark_eV": -8.4, "upper_mark_eV": -2.8}, "Ga 4p": {"electrons_per_atom": 2.2, "centre_eV": -2.87, "lower_mark_eV": -5.6, "upper_mark_eV": -0.4}}, "states_at_the_fermi_level_per_eV_per_atom": 0.67, "mean_states_per_eV_per_atom_in_ranges_from_the_fermi_level": {"−1.5 to 0 eV": 0.71, "−0.3 to 0 eV": 0.72, "0 to 0.3 eV": 0.56, "0 to 1.5 eV": 0.37}, "shares_at_the_fermi_level_percent": {"Zr 4d": 35, "Ga 4p": 25, "Ru 4d": 20, "Rh 4d": 11, "Ga 4s": 1, "the rest": 7}, "states_at_the_fermi_level_per_eV_per_atom_of_its_element": {"Zr 4d": 0.71, "Ru 4d": 0.61, "Rh 4d": 0.68, "Ga 4s": 0.028, "Ga 4p": 0.49}}, "structure": {"cell": {"a": 7.234, "c": 3.346}, "sites": [["Zr", "3f", 0.3998, 0, 0], ["Ru", "2d", "1/3", "2/3", 0.5], ["Rh", "1a", 0, 0, 0], ["Ga", "3g", 0.7315, 0, 0.5]], "relaxed_in": "r²SCAN", "starting_structure": "a calculated one from the Open Quantum Materials Database"}, "ground_state": {"method": "r²SCAN", "program": "our DFT code", "energy_above_hull_meV_per_atom": 41, "magnetic_order": "none"}, "notes_on_the_results": {"notes": ["Within 1.5 eV of the Fermi level the density of states, per eV and atom and averaged over about 0.1 eV, is highest (1.20) at −1.40 eV. Within 1.5 eV of the Fermi level it is lowest (0.22) at +1.40 eV."]}, "run_times": {"this_property": ["Our DFT code, r²SCAN single point with density of states (9 atoms, 396 k-points, 2,420-point k-mesh for the density of states): 24 s on 16 vCPUs (AMD EPYC)."]}}